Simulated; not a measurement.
{"formula": "Sr3CaRhO6", "space_group": "R-3c", "property": "lattice thermal conductivity", "of": {"temperature_K": 600}, "method": {"name": "the phonons' Boltzmann equation with three-phonon, four-phonon and isotope scattering but none by spins, and wave-like tunnelling between branches, on forces from r²SCAN", "program": "The DFT code, phono3py 4.13 and FourPhonon 1.3, with our own scripts for the force constants", "known_error": "Our test against measurement left out runs that failed such a check."}, "notes": ["Sr and Ca are ordered here on sites with like surroundings, over which a real sample may mix them at random. The conductivity is the ordered model's. Scattering by disorder is left out, so the disordered alloy's may be several times lower, above all where it mixes unlike masses.", "Wavevectors q are in the reciprocal axes of the conventional cell.", "The remaining notes are on the crystal's structure and ground state.", "r²SCAN can choose the wrong magnetic order, or give one to a crystal that really has none."], "caution": "Some of these results are doubtful; see the notes after them.", "values": {"conductivity_W_per_m_K": null}, "structure": {"cell": {"a": 9.716, "c": 11.435}, "sites": [["Sr", "18e", 0.3653, 0, 0.25], ["Ca", "6a", 0, 0, 0.25], ["Rh", "6b", 0, 0, 0], ["O", "36f", 0.0238, 0.1794, 0.395]], "relaxed_in": "r²SCAN", "starting_structure": "a calculated one from the Materials Cloud three-dimensional crystals database, as copied in the data set Massive Atomic Diversity"}, "ground_state": {"method": "r²SCAN", "program": "dft", "energy_above_hull_meV_per_atom": 0, "magnetic_order": "ferromagnetic"}, "notes_on_the_results": {"notes": ["The conductivity isn't settled, since the fitted force constants miss the cubic forces by 39.7%, where the limit is 25%. That is a failure of the fit, which in a magnet or a metal can come of the electrons changing their state as the atoms move.", "The solution itself came to 2.24 W/(m K), as a mean over directions. That and the figures below may be far off, and count as no values. The force constants were fitted to the forces in 64 randomly displaced supercells, without the long-range forces of Born charges, for which the crystal's gap in r²SCAN is too narrow.", "By direction, the solution came to 1.99 W/(m K) in the plane of a and b, and 2.73 along c.", "The forces are those of the ferromagnetic state that was calculated, at 0 K. Its spins then have less symmetry than the crystal, so the fit averages the force constants over their domains, and misses the harmonic forces by 8.4%. Heat that the spins carry is left out, and so is their scattering of phonons. That scattering would lower the lattice's part, above all where the spins are disordered. In our test at 300 K, MnF₂, MnO and MnTe, and NiO and Fe₂O₃ with a U, came out at 0.7 to 1.4 times their measured conductivities, but Cr₂O₃ at 3.4 times.", "The heat capacity is 2.79 MJ/(m³ K). In displacements as large as classical thermal motion's, the cubic forces are 23% of the harmonic ones. The strongest bonds set that figure, which says little of a loosely held atom. Over all the modes, most of which carry little heat, the phonons' widths are on average 5.0% of their frequencies. Four-phonon collisions make 7% of the scattering of those that carry the heat.", "Half of the heat is carried by phonons below 76 cm⁻¹, and nine tenths below 272, in a spectrum that reaches 583. Half is carried by free paths of over 5.8 nm, in modes that hold 1.3% of the heat capacity. Half is carried by phonons that are faster than 2.9 km/s, and half by those that live longer than 2.1 ps. These medians follow whichever modes still carry the heat, so more scattering can raise them.", "By frequency, in steps of 50 cm⁻¹ from zero, the shares of the heat are 30, 37, 13, 6, 3, 3, 1, 1 and 2%, with 4% above 450. By branch, counted from the lowest at each wavevector, the first 6 carry 18, 21, 24, 4, 3 and 2%, and the other 60 together 28%.", "These are the 8 modes with the largest shares of the heat on this mesh of 375 wavevectors, each with its number of equivalent wavevectors, its frequency, speed and lifetime, and their joint share: branch 3 at q = (1/5, 0, 0), ×6, 44 cm⁻¹, 5.4 km/s, 8.6 ps, 6.4%; branch 3 at q = (0, 0, 1/5), ×2, 37 cm⁻¹, 6.2 km/s, 14 ps, 3.2%; branch 2 at q = (1/5, 0, 0), ×6, 26 cm⁻¹, 3.3 km/s, 9.7 ps, 2.6%; branch 3 at q = (0, 1/5, 1/5), ×6, 56 cm⁻¹, 5.4 km/s, 4.5 ps, 2.6%; branch 1 at q = (1/5, 0, 0), ×6, 22 cm⁻¹, 2.8 km/s, 12 ps, 2.4%; branch 3 at q = (1/5, 0, 1/5), ×6, 54 cm⁻¹, 5.2 km/s, 4.1 ps, 2.3%; branch 2 at q = (0, 1/5, 1/5), ×6, 34 cm⁻¹, 3.4 km/s, 9.6 ps, 2.2%; branch 2 at q = (1/5, 0, 1/5), ×6, 34 cm⁻¹, 3.5 km/s, 8.8 ps, 2.1%. The modes nearest Γ also stand for the longer waves that the mesh misses, so their shares, and those of the lowest frequencies, depend on the mesh.", "It would be 6% higher without four-phonon scattering, the same with one isotope of each element, and the same by relaxation times. Tunnelling between modes gives 26% of it, or 0.59 W/(m K), which is left out of the shares of the heat above. Our own correction for the longest sound waves, which phono3py's mesh samples poorly, gives 9% of the conductivity. In grains of 100 nm, whose walls scatter every phonon, it is 2.02 W/(m K), or 90% as much. Of the heat in those grains, tunnelling aside, half is carried below 80 cm⁻¹ and nine tenths below 291, and the lowest three branches carry 59%. With the bulk crystal's tunnelling, the conductivity within such a grain is 1.79 W/(m K) along a, 1.79 along b and 2.50 along c. Tunnelling isn't calculated again for the mean values without four-phonon scattering, with one isotope of each element and in grains, but is held at 0.59 W/(m K).", "By the fitted force constants, the lowest optical mode at Γ is 111 cm⁻¹, moving the atoms mostly perpendicular to c, with 67% of its kinetic energy on Sr, 21% on Ca and 12% on O; and the lowest mode of the waves that double the cell, at q = (1/2, 0, 1/2), is 66 cm⁻¹, moving the atoms mostly perpendicular to c, with 56% of its kinetic energy on Sr, 17% on O and 17% on Rh.", "At 600 K its phonons are strongly damped. Heat then also shifts their frequencies, which is left out, and can change the value by a third or more.", "A separate calculation of its harmonic spectrum, by frozen waves, found no imaginary mode at its own wavevectors.", "The remaining notes are on the crystal's structure and ground state.", "A distortion to a lower symmetry strains the crystal by up to 0.8% and shifts atoms by up to 0.04 Å, which is averaged out in the structure that is given.", "Without a U, the gap in r²SCAN of a compound with moments on an open d shell can be several times too narrow.", "The ground state leaves out spin–orbit coupling, which is strong on Rh, and can change or remove the moments, and with them the order and any gap."]}, "run_times": {"this_property": ["Drawing of randomly displaced supercells: 2 s on 4 vCPUs (Intel Xeon).", "r²SCAN single point, 68 runs (spin-polarised): from 81 s (66 atoms, 18 k-points) to 18 min (110 atoms, 36 k-points) on 16 vCPUs (AMD EPYC), summing to 5.0 h.", "phono3py and FourPhonon, phonon Boltzmann transport with three-phonon scattering and randomly sampled four-phonon processes, after a fit of force constants to given forces (22 atoms, 375 three-phonon q-points): 5.8 min on 16 vCPUs (AMD EPYC).", "Together these used 82 vCPU-hours."]}}